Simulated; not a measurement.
{"formula": "BiOI", "space_group": "P4/nmm", "property": "relaxed structure and ground state", "method": {"name": "PBE", "program": "dft", "in_general": "The crystal is relaxed with density functional theory in a plane-wave PAW code, using PBE, a GGA functional, with spin. DFT starts from a learned potential's guess (PET-MAD or PET-OMat) where that lies near the starting structure, and from the starting structure too where the guess goes far. A few collinear magnetic orders are tried wherever a moment survives, and the relaxation keeps the starting symmetry unless such an order lowers it. All this is at 0 K, for perfectly ordered crystals, without zero-point energy, spin–orbit coupling, a Hubbard U or long-range dispersion forces.", "caveats": ["Spin–orbit coupling, which is left out, may narrow or close this gap. In our tests on 266 insulators with bismuth, pooled over methods from PBE and r²SCAN to hybrids and G₀W₀, it took 0.45 eV off the gap in the median, and up to 1.7."]}, "values": {"volume_Å3_per_atom": 28.15, "density_g_per_cm3": 6.92, "formation_energy_eV_per_atom": -0.958, "band_gap_eV": 1.5, "least_direct_gap_eV": 1.87, "magnetic_order": "none"}, "structure": {"origin_choice": 2, "cell": {"a": 4.031, "c": 10.391}, "sites": [["Bi", "2c", 0.25, 0.25, 0.119], ["O", "2a", 0.75, 0.25, 0], ["I", "2c", 0.25, 0.25, 0.7004]], "relaxed_in": "PBE", "starting_structure": "a measured one from the Crystallography Open Database", "before_relaxation": {"space_group": "P4/nmm", "origin_choice": 2, "cell": {"a": 3.994, "c": 9.155}, "sites": [["Bi", "2c", 0.25, 0.25, 0.1336], ["O", "2a", 0.75, 0.25, 0], ["I", "2c", 0.25, 0.25, 0.6659]]}}, "measured": ["Measured at 295 K: a = 3.994 Å and c = 9.155 Å (Kandanapitiye et al., Inorganic Chemistry, 2014; COD 4341500). The relaxed volume is 15.6% larger. In the measured cell, the relaxed fractional coordinates put every atom within 0.32 Å of its measured place."], "notes_on_the_results": {"notes": ["Relaxed BiOI: space group P4/nmm, 6 atoms in the primitive cell, 28.15 Å³ per atom, 6.92 g/cm³", "Neighbours: Bi has 4 O at 2.37 Å and 4 I at 3.41 Å [BiO₄I₄ square antiprism]. O has 4 Bi at 2.37 Å. I has 4 Bi at 3.41 Å. The shortest Bi–Bi distance is 3.77 Å.", "The strongest bonds, judged by their lengths, form layers, and the shortest contact between those is I–I at 5.05 Å.", "Formation energy: −0.958 eV per atom, from rhombohedral Bi (space group R-3m), O₂ molecules and solid I₂ (space group Cmce).", "Magnetism: no moments survive from a start with parallel spins.", "Band gap (PBE): 1.50 eV, indirect, from a point near k = (0.47, 0, 0.22) to Γ. The least direct gap is 1.87 eV, at Z. Spin–orbit coupling, which is left out, may narrow or close this gap. In our tests on 266 insulators with bismuth, pooled over methods from PBE and r²SCAN to hybrids and G₀W₀, it took 0.45 eV off the gap in the median, and up to 1.7. Here k is in the reciprocal axes of the conventional cell."]}, "run_times": {"this_calculation": ["PBE single point (6 atoms, 64 k-points, spin-polarised): 6 s on 4 vCPUs (AMD EPYC).", "PBE relaxation, 3 runs (6 atoms): from 9 s (64 k-points, 2 steps) to 11 s (64 k-points, 9 steps) on 4 vCPUs (AMD EPYC), summing to 30 s.", "PBE single point with band energies, 4 runs (6 atoms, 64 k-points): from 5 s (bands at 55 k-points) to 6 s (bands at 4 k-points) on 4 vCPUs (AMD EPYC), summing to 22 s.", "Together these used 3.9 vCPU-minutes."]}}